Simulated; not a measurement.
{"formula": "Tl6HgBr8", "space_group": "R-3", "property": "spin–orbit splittings at the band edges", "method": {"name": "r²SCAN with spin–orbit coupling", "program": "dft", "known_error": "In our tests on 11 semiconductors with no atom heavier than tellurium, r²SCAN's split-off energies were typically 5% under the measured ones (in Carrier and Wei, arXiv:cond-mat/0403409), while its gaps are usually too narrow, and its spin splittings have had only one test against measurement (Sakano et al., arXiv:1205.3005)."}, "notes": ["The bands, and so the gap, were made self-consistent with spin–orbit coupling, with no atom moved.", "The crystal has an inversion, which with time reversal keeps every level twofold, so no band's spins are split.", "Coordinates of k are in the reciprocal axes of the conventional cell.", "The remaining notes are on the crystal's structure and ground state.", "Without spin–orbit coupling, the gap in r²SCAN+rVV10 of a halide of Tl or Pb is typically about 10% too narrow."], "structure": {"cell": {"a": 9.637, "c": 18.973}, "sites": [["Tl", "18f", 0.0134, 0.3992, 0.9214], ["Hg", "3a", 0, 0, 0], ["Br", "6c", 0, 0, 0.335], ["Br", "18f", 0.0028, 0.2432, 0.0844]], "relaxed_in": "r²SCAN+rVV10", "starting_structure": "a calculated one from the Alexandria database"}, "values": {"r²SCAN_gap_without_the_coupling_eV": 2.1, "r²SCAN_gap_with_the_coupling_eV": 2.03, "valence_top_at": "near k = (0.23, 0.21, 1.08)", "conduction_bottom_at": "zone-boundary point k = (0, 0, 1.5)", "valence_spin_splitting_meV": 0, "valence_spin_splitting_coefficient_α_eV_Å": 0, "conduction_spin_splitting_meV": 0, "conduction_spin_splitting_coefficient_α_eV_Å": 0}, "ground_state": {"method": "r²SCAN+rVV10", "program": "dft", "energy_above_hull_meV_per_atom": 42, "magnetic_order": "none"}, "notes_on_the_results": {"notes": ["Without the coupling, neither edge is a threefold level that lies clear of the other bands, so no split-off energy is given."]}, "run_times": {"this_property": ["r²SCAN single point, 2 runs (15 atoms): 13 s (3×3×3 k-mesh) and 24 s (80 k-points) on 4 vCPUs (Intel Xeon).", "r²SCAN single point with band energies, 3 runs (15 atoms, 3×3×3 k-mesh): from 9 s (bands at 55 k-points) to 10 s (bands at 30 k-points) on 16 vCPUs (Intel Xeon), summing to 29 s.", "r²SCAN+SOC single point with band energies (15 atoms, 3×3×3 k-mesh, with a search for the band edges over many further k-points): 17 s on 16 vCPUs (Intel Xeon).", "Together these used 15 vCPU-minutes."]}}